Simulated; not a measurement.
{"formula": "Ba2Sr(AsO4)2", "space_group": "R-3m", "property": "refractive index and optical absorption", "method": {"name": "r²SCAN by independent particles, moved to HSE06's gap, without excitons, local fields, phonons or spin–orbit coupling", "program": "dft", "known_error": "In our tests on 54 crystals with direct gaps over 1.2 eV, it missed the refractive index measured below the gap by 3% on average, while Abbe numbers were about a quarter too high, and absorption near the edge was often only half the measured."}, "notes": ["The onsets share the error of HSE06's gap. In our tests on 19 crystals other than halides to which it gave over 6 eV, HSE06 missed the measured gap, mostly an edge of absorption, by 0.65 eV on average, and was usually too narrow.", "The remaining notes are on the crystal's structure and ground state.", "The gap in r²SCAN is typically 20 to 30% too narrow, by our tests."], "structure": {"cell": {"a": 5.726, "c": 21.01}, "sites": [["Ba", "6c", 0, 0, 0.2045], ["Sr", "3a", 0, 0, 0], ["As", "6c", 0, 0, 0.4037], ["O", "6c", 0, 0, 0.324], ["O", "18h", 0.1615, 0.8385, 0.5695]], "relaxed_in": "r²SCAN", "starting_structure": "a calculated one, made by putting other elements into a structure from the Materials Project or the Crystallography Open Database and relaxing it with the learned potential PET-OMat"}, "values": {"refractive_index_at_long_wavelengths": 1.78, "electronic_permittivity": 3.18, "refractive_index_at_589_nm": 1.8, "refractive_index_at_589_nm_by_polarisation": {"across c": 1.8, "along c": 1.81}, "birefringence_at_long_wavelengths": 0.015, "birefringence_at_589_nm": 0.015, "abbe_number": 55, "onset_of_direct_absorption_at_1_per_μm_eV": 6.61, "onset_above_band_gap_eV": 0.35, "onset_of_direct_absorption_at_10_per_μm_eV": 7.15, "direct_absorption_at_589_nm_per_μm": 0, "efficiency_of_an_ideal_solar_cell_0.5_μm_thick_by_direct_absorption_percent": 0.0}, "ground_state": {"method": "r²SCAN", "program": "dft", "energy_above_hull_meV_per_atom": 9, "magnetic_order": "none"}, "notes_on_the_results": {"notes": ["Every transition is moved up by 1.11 eV, which makes the least direct gap 6.45 eV, as in HSE06. The band gap in HSE06 is 6.26 eV, and without phonons nothing is absorbed between the two.", "The transition across r²SCAN's least direct gap, at Γ, is forbidden or nearly so: its Kane energy 2|p|²/m is under 0.01 eV. The first transition at that point whose mean Kane energy is 1 eV or more lies 0.12 eV higher.", "Some polarisation reaches 1 per μm at 6.58 eV, and at 6.72 eV all of them do, a spread of 0.14 eV. By axis, it is first reached at 6.58 eV across c and 6.72 eV along c.", "Up to 13 eV, the mean ε₂, smoothed, has peaks of 4.7 at 8.7 eV and 4.0 at 11.9 eV."]}, "run_times": {"this_property": ["HSE06 single point with band energies (13 atoms, 36 k-points, bands at 2 k-points): 21 s on 16 vCPUs (AMD EPYC).", "r²SCAN single point with independent-particle optics, 2 runs (13 atoms, 108 k-points): 17 s (1 k-point for the optics, 42 empty bands) and 7.6 min (57 empty bands) on 4 vCPUs (AMD EPYC).", "Together these used 37 vCPU-minutes."]}}